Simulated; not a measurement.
{"formula": "Ac3CuGa2O9", "space_group": "P-3m1", "property": "effective masses", "method": {"name": "r²SCAN without spin–orbit coupling or phonons, as the bare bands' conductivity masses, averaged over each edge's carriers at 300 K", "program": "The DFT code and BoltzTraP2 26.3.1", "known_error": "We have no test on magnets, whose masses depend strongly on the functional."}, "notes": ["A carrier's mass is the harmonic mean over directions.", "The distance to the next band is the least at one k-point, among the states within 0.1 eV of the edge.", "The masses are averaged over magnetic domains.", "The moments are held in their order, which a real crystal may have lost at 300 K. Another order, even of nearly the same energy, can halve or double a heavy mass.", "The remaining notes are on the crystal's structure and ground state.", "r²SCAN can choose the wrong magnetic order, or give one to a crystal that really has none."], "caution": "Some of these results are doubtful; see the notes after them.", "values": {"electron_mass_mₑ": 0.91, "electron_masses_by_direction_mₑ": {"in the ab plane": 0.88, "along c": 0.99}, "electron_density_of_states_mass_mₑ": 0.87, "effective_density_of_conduction_states_at_300_K_per_cm3": 2e+19, "distance_to_the_next_conduction_band_of_its_spin_eV": 0.36, "hole_mass_mₑ": 1.6, "hole_masses_by_direction_mₑ": {"in the ab plane": 1.1, "along c": 11}, "hole_density_of_states_mass_mₑ": 3.5, "effective_density_of_valence_states_at_300_K_per_cm3": 1.6e+20, "distance_to_the_next_valence_band_of_its_spin_eV": 0.25}, "structure": {"cell": {"a": 5.569, "c": 6.824}, "sites": [["Cu", "1a", 0, 0, 0], ["Ga", "2d", "1/3", "2/3", 0.3362], ["Ac", "1b", 0, 0, 0.5], ["Ac", "2d", "1/3", "2/3", 0.8385], ["O", "3f", 0.5, 0, 0.5], ["O", "6i", 0.1675, 0.8325, 0.1672]], "relaxed_in": "r²SCAN", "starting_structure": "a calculated one from the Alexandria database"}, "ground_state": {"method": "r²SCAN", "program": "dft", "energy_above_hull_meV_per_atom": 26, "magnetic_order": "antiferromagnetic"}, "notes_on_the_results": {"notes": ["The gap of these bands, 0.63 eV, is well under HSE06's, 1.96, but HSE06 can overstate the gaps of such compounds, so either may be the nearer.", "The magnetic cell is twice as large as the crystal's primitive cell. That folds the bands, so the next band can be the same one, brought from another wavevector.", "The remaining notes are on the crystal's structure and ground state.", "A non-collinear magnetic order, of which none was calculated, is likely to be lower.", "Without a U, the gap in r²SCAN of a compound with moments on an open d shell can be several times too narrow."]}, "run_times": {"this_property": ["r²SCAN single point with band energies, 5 runs (30 atoms, 120 k-points, spin-polarised): from 1.7 min (bands at 48 k-points) to 17 min (bands at 320 k-points) on 16 vCPUs, summing to 39 min.", "BoltzTraP2, band interpolation and Boltzmann transport (30 atoms, 8 bands, 551 irreducible k-points): 6 s on 4 vCPUs (AMD EPYC).", "Together these used 10 vCPU-hours."]}}